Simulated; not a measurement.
{"formula": "SrY2Te4", "space_group": "P2/m", "property": "relaxed structure and formation energy", "method": {"name": "r²SCAN+rVV10", "program": "dft"}, "notes": ["A learned potential took the relaxation's first steps, and DFT finished it. No distortion of lower symmetry was looked for, except any that an order of spins or orbitals brings, so the crystal may be unstable against one.", "The values with spin–orbit coupling rest on a further run, with no atom moved. All the others leave it out.", "The hull is built from a list of measured and predicted phases of these elements, in the same method. Most of those were relaxed by a learned potential and then loosely by DFT, which in a few left the potential's cell as it was.", "In our tests the cohesive energies of 22 transition metals missed by 0.4 eV per atom on average, and a compound carries its elements' errors in proportion.", "A label such as Y1 counts that element's sites, in the structure's order.", "The formation energy is relative to fcc Sr (ferromagnetic in r²SCAN+rVV10, unlike the real metal; the moments lower that metal by about 8 meV per Sr atom), hcp Y (ferromagnetic in r²SCAN+rVV10, unlike the real metal; the moments lower that metal by about 40 meV per Y atom) and trigonal Te.", "Without spin–orbit coupling, a narrow gap in r²SCAN+rVV10 of a compound of Sb, Te, Hg or Tl can be too wide as well as too narrow.", "With spin–orbit coupling a gap in r²SCAN+rVV10 is usually too narrow, so it needn't be nearer the real one than the gap without."], "values": {"formation_energy_eV_per_atom": -1.772, "energy_above_hull_meV_per_atom": 17, "cohesive_energy_eV_per_atom": 4.72, "band_gap_eV": 0.99, "gap_is_direct": true, "least_direct_gap_eV": 0.99, "density_g_per_cm3": 5.06, "volume_Å3_per_atom": 36.35, "magnetic_order": "none", "formation_energy_with_spin_orbit_eV_per_atom": -1.763, "band_gap_with_spin_orbit_eV": 0.73, "least_direct_gap_with_spin_orbit_eV": 0.73, "dimensions_of_bonding": 3, "is_polar": false, "nearest_neighbours_Å": {"Y–Te": 3.03, "Sr–Te": 3.25}, "neighbours": {"Sr": "6 Te (2 at 3.25 and 4 at 3.29 Å) [SrTe₆ octahedron, angles 85 to 95°]", "Y1": "6 Te (4 at 3.10 and 2 at 3.12 Å) [YTe₆ octahedron]", "Y2": "6 Te (2 at 3.03 and 4 at 3.09 Å) [YTe₆ octahedron]", "Te1": "3 Y (1 at 3.03 and 2 at 3.10 Å) and 1 Sr at 3.25 Å", "Te2": "3 Y (2 at 3.09 and 1 at 3.12 Å) and 2 Sr at 3.29 Å"}, "lowest_mixture_of_other_formulas": [{"formula": "Y2Te3", "space_group": "Fddd", "share_of_atoms": 0.714, "formation_energy_eV_per_atom": -1.685, "structure_is_from": "the Materials Project"}, {"formula": "SrTe", "space_group": "Fm-3m", "share_of_atoms": 0.286, "formation_energy_eV_per_atom": -2.04, "structure_is_from": "the Materials Project"}], "energy_above_that_mixture_meV_per_atom": 15}, "structure": {"cell": {"a": 7.536, "b": 4.436, "c": 7.993, "beta": 107.76}, "sites": [["Sr", "1a", 0, 0, 0], ["Y", "1f", 0, 0.5, 0.5], ["Y", "1g", 0.5, 0, 0.5], ["Te", "2m", 0.2447, 0, 0.7279], ["Te", "2n", 0.2644, 0.5, 0.2664]], "relaxed_in": "r²SCAN+rVV10", "before_relaxation": {"source": "a calculated one, made by putting other elements into a structure from the Materials Project or the Crystallography Open Database and relaxing it with the learned potential PET-OMat", "space_group": "P2/m", "cell": {"a": 7.564, "b": 4.466, "c": 8.116, "beta": 107.44}, "sites": [["Sr", "1a", 0, 0, 0], ["Y", "1f", 0, 0.5, 0.5], ["Y", "1g", 0.5, 0, 0.5], ["Te", "2m", 0.2422, 0, 0.7239], ["Te", "2n", 0.2647, 0.5, 0.2687]]}}, "notes_on_the_results": {"notes": ["Through its 6 Te, Sr shares edges with 2 Sr and 6 Y, and corners with 6 Y. Through its 6 Te, Y1 shares edges with 4 Sr and 6 Y. Through its 6 Te, Y2 shares edges with 2 Sr and 6 Y, and corners with 6 Sr.", "The crystal lies 17 meV per atom above another structure of this formula, one built by analogy with a form of BaY₂Te₄, in space group Pnma. That structure has a formation energy of −1.789 eV per atom and 34.1 Å³ per atom, and is listed with 28 atoms in its primitive cell. On its own mesh of k-points, that structure's gap is 1.1 eV in r²SCAN+rVV10.", "No moments survive from a start with parallel spins.", "The band gap is direct, at Γ."], "on_the_method": {"known_error": "On compounds with a large volume per atom in our tests, it missed measured formation enthalpies by 0.06 eV per atom and volumes by 1.7% on average. Its competing phases and elements may have used any of our builds. Put on one zero, their energies agreed within 0.13 meV per atom in nine of ten, but about one magnetic run in fifty ended in another state."}}, "run_times": {"relaxation_and_ground_state": ["r²SCAN+rVV10 single point, 3 runs (7 atoms): from 9 s (36 k-points, spin-polarised) to 19 s (192 k-points) on 4 vCPUs (AMD EPYC), summing to 38 s.", "r²SCAN+rVV10 relaxation (7 atoms, 36 k-points, 6 steps): 14 s on 4 vCPUs (AMD EPYC).", "r²SCAN+rVV10 relaxation, 2 runs (7 atoms): 8 s (144 k-points, 2 steps) and 9 s (80 k-points, 4 steps) on 16 vCPUs (AMD EPYC).", "r²SCAN+rVV10 single point with band energies (7 atoms, 100 k-points, bands at 162 k-points): 9 s on 16 vCPUs (AMD EPYC).", "r²SCAN+rVV10 single point with band energies (7 atoms, 100 k-points, bands at 5 k-points): 13 s on 4 vCPUs (AMD EPYC).", "r²SCAN+rVV10+SOC single point with band energies, 2 runs (7 atoms, 50 k-points): 9 s (bands at 12 k-points) and 11 s (with a search for the band edges over many further k-points) on 16 vCPUs (AMD EPYC).", "Together these used 17 vCPU-minutes."]}}